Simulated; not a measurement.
{"formula": "LuTaO4", "space_group": "P2_1/c", "property": "effective masses", "method": {"name": "r²SCAN without spin–orbit coupling or phonons, as the bare bands' conductivity masses, averaged over each edge's carriers at 300 K", "program": "The DFT code and BoltzTraP2 26.3.1", "known_error": "In our tests against HSE06 with spin–orbit coupling, r²SCAN's mean masses were 8% off for the electrons of 12 semiconductors and 13% off for the holes of nine, which were mostly too light."}, "notes": ["A carrier's mass is the harmonic mean over directions.", "The distance to the next band is the least at one k-point, among the states within 0.1 eV of the edge.", "Spin–orbit coupling on its heavy atoms can change the masses markedly.", "r²SCAN puts lutetium's filled 4f level too high, so it may form the valence top here or mix into it, where a real crystal's doesn't.", "Coordinates of k are in the reciprocal axes of the conventional cell.", "The remaining notes are on the crystal's structure and ground state.", "In a wide-gap oxide of Ti, V, Nb, Ta, Mo or W, the gap in r²SCAN is typically 0 to 15% below the measured edge of absorption, by our tests.", "With spin–orbit coupling a gap in r²SCAN is usually too narrow, so it needn't be nearer the real one than the gap without."], "structure": {"cell": {"a": 7.481, "b": 5.239, "c": 7.486, "beta": 98.03}, "sites": [["Lu", "4e", 0.1474, 0.2227, 0.383], ["Ta", "4e", 0.3355, 0.731, 0.1816], ["O", "4e", 0.1066, 0.5199, 0.1744], ["O", "4e", 0.18, 0.0129, 0.1135], ["O", "4e", 0.3293, 0.619, 0.9339], ["O", "4e", 0.4306, 0.0991, 0.8107]], "relaxed_in": "r²SCAN", "starting_structure": "a guess, made by putting other elements into another crystal's structure, and relaxing or resizing it with learned potentials"}, "values": {"electron_mass_mₑ": 1.9, "electron_masses_by_direction_mₑ": {"normal to the ab plane": 0.92, "along b": 3.6, "along a": 5.0}, "electron_density_of_states_mass_mₑ": 5.2, "effective_density_of_conduction_states_at_300_K_per_cm3": 3e+20, "conduction_bottom_at": "zone-boundary point k = (0.5, 0.5, 0)", "distance_to_the_next_conduction_band_eV": 0.0, "hole_mass_mₑ": 2.5, "hole_masses_by_direction_mₑ": {"along b": 1.2, "at 6° from the normal to the bc plane": 4.2, "at 6° from c": 9.6}, "hole_density_of_states_mass_mₑ": 4.0, "effective_density_of_valence_states_at_300_K_per_cm3": 2e+20, "valence_top_at": "zone-boundary point k = (0.5, 0, 0)", "distance_to_the_next_valence_band_eV": 0.0}, "ground_state": {"method": "r²SCAN", "program": "dft", "energy_above_hull_meV_per_atom": 20, "magnetic_order": "none"}, "notes_on_the_results": {"notes": ["Two bands meet at the conduction bottom.", "The remaining notes are on the crystal's structure and ground state.", "The crystal lies 20 meV per atom above another structure of this formula, one from the Materials Project in space group P2/c."]}, "run_times": {"this_property": ["r²SCAN single point with band energies, 6 runs (24 atoms, 32 k-points): from 12 s (bands at 64 k-points) to 44 s (bands at 320 k-points) on 16 vCPUs (AMD EPYC), summing to 2.8 min.", "BoltzTraP2, band interpolation and Boltzmann transport (24 atoms, 12 bands, 655 irreducible k-points): 36 s on 4 vCPUs (AMD EPYC).", "Together these used 47 vCPU-minutes."]}}